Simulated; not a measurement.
{"formula": "Sn4Te3S", "space_group": "R-3m", "property": "plasma frequency and Fermi velocity", "method": {"name": "r²SCAN+rVV10", "program": "The DFT code and BoltzTraP2 26.3.1", "known_error": "In our tests on 28 metals, its plasma frequencies missed the measured ones by 13% in the median and were mostly too high, most of all in the magnets Fe and FeSn, at 1.7 and 2.6 times the measured."}, "notes": ["The remaining notes are on the crystal's structure and ground state.", "The ground state's two gaps alone don't show whether spin–orbit coupling has inverted the bands."], "caution": "Some of these results are doubtful; see the notes after them.", "values": {"plasma_frequency_eV": null, "rms_fermi_velocity_1e5_m_per_s": null, "resistivity_times_mean_free_path_1e-16_ohm_m2": null}, "structure": {"cell": {"a": 4.385, "c": 42.671}, "sites": [["Sn", "6c", 0, 0, 0.1317], ["Sn", "6c", 0, 0, 0.3772], ["Te", "3a", 0, 0, 0], ["Te", "6c", 0, 0, 0.2455], ["S", "3b", 0, 0, 0.5]], "relaxed_in": "r²SCAN+rVV10", "starting_structure": "a calculated one from the Alexandria database"}, "ground_state": {"method": "r²SCAN+rVV10", "program": "dft", "energy_above_hull_meV_per_atom": 38, "magnetic_order": "none"}, "notes_on_the_results": {"notes": ["The sums over the Fermi surface are at 300 K, without spin–orbit coupling. The plasma frequency is Drude's, unscreened. All electrons are taken to have one mean free path λ, which isn't calculated. Correlations that make electrons heavier are left out. The figures below failed a check, so they are only a guide, and aren't given as values.", "The plasma frequency is 0.32 eV in the ab plane and 0.33 along c, with a root mean square of 0.32. The root-mean-square velocity is 5.23 × 10⁵ m/s. On their own k-mesh, these sums have 0.004 states per eV and atom at the Fermi level.", "The resistivity times λ is 2900 × 10⁻¹⁶ Ω m² in the ab plane and 2300 along c, with a harmonic mean of 2700. A product of over 999 isn't given as a value, since it is only rough, and the k-mesh's noise can make it far too low.", "With under 0.02 states per eV and atom at the Fermi level the sums are unsure, since the k-meshes may miss or misjudge such small pockets of carriers.", "A check of the slopes at some points suggests that the interpolation makes the plasma frequency about 4% too low.", "The remaining notes are on the crystal's structure and ground state.", "The ground state's bands, in r²SCAN+rVV10, touch or overlap only slightly, and that functional can close a real gap."]}, "run_times": {"this_property": ["r²SCAN+rVV10 single point with band energies (8 atoms, 196 k-points, bands at 48 k-points): 8 s on 4 vCPUs (AMD EPYC).", "r²SCAN+rVV10 single point with band energies, 21 runs (8 atoms, 196 k-points): from 9 s (bands at 111 k-points) to 91 s (bands at 2,097 k-points) on 16 vCPUs, summing to 16 min.", "BoltzTraP2, band interpolation and Boltzmann transport, 5 runs (8 atoms, 4 bands): from 3 s (48 irreducible k-points) to 18 s (1,909 irreducible k-points) on 4 vCPUs (Intel Xeon), summing to 34 s.", "BoltzTraP2, band interpolation and Boltzmann transport, 2 runs (8 atoms, 4 bands): 1.9 min (5,753 irreducible k-points) and 30 min (16,779 irreducible k-points) on 32 vCPUs (AMD EPYC).", "Together these used 21 vCPU-hours."]}}